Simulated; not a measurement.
{"formula": "La4RuAu", "space_group": "C2/c", "property": "electric field gradients and quadrupole couplings", "method": {"name": "r²SCAN", "program": "dft", "known_error": "These runs use the DFT code's usual PAW data, as the ground state did."}, "notes": ["The gradients are for atoms at rest. Vzz is the tensor's principal value of largest size. A coupling is the size of eQVzz/h, for the isotope's tabulated quadrupole moment Q (Stone, IAEA, INDC(NDS)-0833, 2021). A site's number counts its element's sites in the structure's order.", "Spin–orbit coupling is left out, which can move the gradients at and beside Au. In our tests it moved some heavy elements' by next to nothing, and Bi's in Bi₂Se₃ by over half.", "The gradients are those of the magnetic state, whose order, uneven filling of the orbitals or slight distortion can give a site a gradient or an asymmetry that the structure's symmetry forbids. Where it makes a site's atoms differ, the largest is given. An NQR line leaves out the hyperfine field of that order, which would split it."], "caution": "Some of these results are doubtful; see the notes after them.", "structure": {"cell": {"a": 8.758, "b": 12.897, "c": 6.548, "beta": 104.07}, "sites": [["La", "8f", 0.1075, 0.1646, 0.0282], ["La", "8f", 0.1959, 0.4181, 0.4277], ["Ru", "4e", 0, 0.9995, 0.25], ["Au", "4e", 0, 0.6259, 0.25]], "relaxed_in": "r²SCAN", "starting_structure": "a calculated one from the Alexandria database"}, "values": {"sites": {"La1": {"Vzz_1e21_V_per_m2": -10.2, "asymmetry": 0.29, "isotope": "139La", "quadrupole_coupling_size_MHz": 50.9, "highest_NQR_line_MHz": 10.8}, "La2": {"Vzz_1e21_V_per_m2": -7.97, "asymmetry": 0.94, "isotope": "139La", "quadrupole_coupling_size_MHz": 39.7, "highest_NQR_line_MHz": 7.7}, "Ru": {"Vzz_1e21_V_per_m2": 11.3, "asymmetry": 0.5, "isotope": "101Ru", "quadrupole_coupling_size_MHz": 125, "highest_NQR_line_MHz": 36.0}, "Au": {"Vzz_1e21_V_per_m2": 19.5, "asymmetry": 0.58, "Vzz_axis": "towards a neighbouring La", "isotope": "197Au", "quadrupole_coupling_size_MHz": 257, "highest_NQR_line_MHz": 136}}}, "ground_state": {"method": "r²SCAN", "program": "dft", "energy_above_hull_meV_per_atom": 42, "magnetic_order": "ferromagnetic", "kind_of_order_is_decided_in_this_method": false}, "notes_on_the_results": {"notes": ["By Löwdin's projections in the DFT code, Au's d orbitals hold 9.55 electrons, and dxy + dx²−y² − (dxz + dyz)/2 − dz² is +0.02, with z along the axis of Vzz. These counts move charge from anions to cations, so they compare only between sites with like neighbours, and to about 0.03 electron. A positive imbalance makes Vzz more positive, but uneven p orbitals, which aren't counted, often outweigh it.", "The gradient at Au is less sure than the known error says. Those of linear gold(I) were 11 to 38% too small, and those of square-planar gold(III) up to 1.9 mm/s off, most of all where the measured one is near zero.", "At La1, La2 and Ru, a coarser mesh of k-points may change the gradient by up to a quarter, or by 0.04 × 10²¹ V/m² where it is small.", "Where the asymmetry is near 1, Vzz's sign and axis say little.", "The remaining notes are on the crystal's structure and ground state.", "The magnetic order is undecided, since the lowest states are too close to rank with confidence. DFT often gives a metal weak moments that the real one lacks, so this one's may not be real."]}, "run_times": {"this_property": ["r²SCAN single point with electric field gradients (12 atoms, 576 k-points, spin-polarised): 5.2 min on 16 vCPUs (Intel Xeon).", "r²SCAN single point with electric field gradients on a coarser k-mesh as a check (12 atoms, 270 k-points, spin-polarised): 4.8 min on 16 vCPUs (Intel Xeon).", "r²SCAN single point, 2 runs (12 atoms, 270 k-points, spin-polarised): 2.2 to 2.4 min each on 16 vCPUs (AMD EPYC).", "Together these used 3.9 vCPU-hours."]}}